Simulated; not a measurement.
{"material": "amorphous SiO₂/largely crystalline HfO₂ with an oxide layer of 50% La and 50% Lu, at 3.6×10¹⁴ cations/cm²", "family": "thinner and thicker dipole layers between amorphous silica and largely crystalline hafnia", "design": {"dopant": "Lu", "codopant": "La", "share": 50, "cations": 4}, "added_cations_1e14_per_cm2": {"La": 1.81, "Lu": 1.81}, "method": "Learned potentials made this structure. NEP89 quenched the two films, and PET-MAD relaxed them, and then, with every mass set to 25 u, melted the middle of the stack at 5000 K, held it at 3200 K for 4.5 ps, cooled it to 1400 K in 9 ps and then to 100 K, and relaxed it. r²SCAN at 500 eV (PAW, Γ point, dipole correction) then relaxed it for up to 12 steps, towards 0.12 eV/Å. Atoms tagged 0 stayed where the potentials put them, and those tagged 2 moved as one body. The undoped stacks' and crystalline oxides' values were calculated beforehand in the DFT code, with the same PAW files. A threshold shift is the vacuum step of a blank, which is the same stack with a layer of HfO₂, less this stack's. The blank's layer has as many cations as this one. What HSE06 adds to the blank is taken from a blank with eight. No cell was tested for whether bonds still join the silica to the hafnia.", "check_against_measurements": "At this dose the method failed its check. With La, Al and Y, mean shifts from the blank were 0.165 V off, where predicting no shift gives 0.166, though the three came out in the measured order. From the stack with no layer, which wasn't the check's zero, they were 0.05 V off. The measured values were interpolated or scaled from other doses, and the other elements and quantities are unchecked at this one. Measured with La alone, in other stacks: −55 mV for each 10¹⁴/cm² (Suarez-Segovia et al., IEEE Electron Device Letters), and −0.35 V from a cap of unknown dose (Sato et al., VLSI Symposium 2008). No measured shift was compared for Lu.", "limits": "There is no silicon channel, gate metal or fixed charge, and the layer was put at the interface by hand. The potentials have no explicit long-range electrostatics. PET-MAD's energies favour large dipoles more than r²SCAN's do, so it probably exaggerates differences between layers. The slab's free faces can set its gap. The melt's height is fixed by an assumed volume for each oxide, which the added thickness mostly repeats.", "note": "This is one small glass. Its step scatters from glass to glass by 0.6 to 1.2 V, depending on the layer, so only the mean of many is a prediction. A state's shares are as the DFT code divides it among the atoms, and another division would give other shares.", "zero_of_the_shifts": "The blank only adds HfO₂ to HfO₂, which should shift nothing, yet its vacuum step lies 0.21 ± 0.05 V from that of the stack with no layer, for an unknown cause. So the zero of these shifts is unsure by about that much, and those from the blank were mostly more negative than the measured ones.", "threshold_shift_of_all_cells_V": {"mean": -0.319, "standard_error": 0.07, "cells": 128, "mean_from_the_stack_with_no_layer": -0.106}, "r2SCAN": {"vacuum_step_hafnia_less_silica_eV": -1.135, "slab_gap_eV": 3.105, "highest_filled_state_shares": {"Si": 0.07, "O": 0.93, "Hf": 0.0, "Lu": 0.0, "La": 0.0}, "lowest_empty_state_shares": {"Si": 0.0, "O": 0.39, "Hf": 0.61, "Lu": 0.0, "La": 0.0}, "threshold_shift_V": -0.685, "largest_force_left_eV_per_angstrom": 0.083, "dopants": {"La": {"effective_coordination_number": 4.41, "oxygen_bond_angstrom": 2.395, "share_of_its_oxygens_on_Si": 0.89, "share_of_its_oxygens_on_Hf": 0.33}, "Lu": {"effective_coordination_number": 4.79, "oxygen_bond_angstrom": 2.179, "share_of_its_oxygens_on_Si": 0.5, "share_of_its_oxygens_on_Hf": 0.62}}, "Si_O_Si_bridges": 41, "oxygens_on_one_Si": 14, "O_O_bonds": 0}, "structure_from_the_learned_potentials": {"cell_angstrom": [10.5, 10.5, 28.0], "elements": "Si Si Si O O O O O Si O O O O O O O O O Si O Si O O O Si O O O O O Si O Si O O Si Si O Si Si Si O O O Si O O O Si O O Si O Si Si O O O O O O O O Si O O O Si Si O Si Si Hf O O Hf Hf O Hf O O O O O O Hf O Hf O Hf Hf O O Hf Hf O O O O Hf O O Hf O O O O Hf Hf Hf O Hf O O O O O Hf O O O O O Hf O Hf Hf O Hf O O O Hf O Hf O O O O O Hf O O O O O O O O O Lu La Lu La", "tags": "1010001100100101101101001010101101011000111101100110110100011001010110001221222122211212222212121222111211211122111121211121212211112222212111211111111111", "positions_angstrom": [[5.3, 8.346, 13.829], [5.356, 6.507, 6.054], [5.527, 1.561, 9.402], [4.18, 5.397, 5.893], [1.628, 4.806, 5.822], [1.114, 8.47, 7.988], [4.821, 2.506, 10.52], [0.092, 4.101, 11.705], [8.049, 5.33, 6.266], [6.78, 2.412, 8.719], [1.01, 0.92, 13.584], [6.089, 2.103, 6.202], [2.906, 4.525, 8.118], [2.869, 3.801, 12.0], [0.042, 10.028, 6.19], [8.808, 1.308, 13.15], [5.545, 8.056, 9.984], [6.75, 5.894, 5.461], [3.124, 5.553, 9.333], [6.462, 8.702, 14.961], [1.043, 8.726, 6.396], [5.785, 9.058, 12.385], [2.514, 9.02, 5.837], [9.442, 9.755, 8.522], [0.238, 1.86, 9.712], [4.476, 9.098, 7.74], [2.214, 6.625, 14.932], [7.927, 3.803, 6.775], [9.823, 9.571, 12.892], [8.487, 1.21, 6.971], [9.167, 3.952, 10.902], [1.537, 2.802, 9.966], [0.017, 8.71, 9.146], [7.956, 4.098, 11.914], [3.513, 2.834, 6.181], [1.553, 4.018, 11.034], [10.209, 0.636, 12.619], [0.571, 7.324, 5.736], [4.574, 1.642, 6.554], [4.758, 7.742, 8.574], [4.426, 3.792, 11.372], [0.113, 0.914, 11.048], [5.962, 0.203, 10.185], [5.355, 3.981, 12.673], [0.358, 5.767, 6.175], [9.359, 2.724, 9.858], [0.448, 8.814, 10.702], [5.62, 6.753, 7.637], [9.351, 6.058, 8.701], [1.823, 5.433, 10.283], [8.799, 5.168, 9.894], [4.083, 9.208, 6.16], [4.409, 5.1, 10.319], [0.632, 6.715, 14.38], [9.804, 0.37, 7.394], [9.552, 7.454, 9.351], [4.896, 7.964, 5.435], [0.142, 5.61, 7.796], [4.504, 1.344, 8.158], [8.74, 7.453, 11.92], [10.291, 2.389, 15.19], [0.369, 1.413, 8.098], [4.37, 0.25, 5.736], [1.223, 1.688, 15.012], [9.456, 5.36, 5.44], [0.728, 7.266, 12.833], [3.315, 7.041, 8.741], [10.175, 8.208, 12.04], [5.058, 9.487, 10.913], [8.207, 6.273, 7.587], [3.06, 4.377, 6.494], [7.349, 2.369, 7.183], [6.462, 7.95, 17.08], [9.946, 5.293, 22.509], [6.45, 8.1, 22.564], [8.338, 10.406, 18.415], [1.2, 9.251, 22.133], [9.948, 0.043, 22.51], [8.197, 4.0, 22.138], [8.807, 3.697, 17.677], [1.198, 7.781, 20.742], [1.196, 5.257, 20.551], [2.947, 5.293, 22.504], [2.5, 2.712, 15.023], [6.566, 9.291, 18.566], [2.948, 1.418, 21.034], [2.926, 0.946, 18.773], [8.2, 9.25, 22.137], [6.445, 2.85, 22.565], [6.447, 1.414, 21.04], [1.198, 4.001, 22.132], [8.196, 2.53, 20.751], [7.81, 3.758, 15.334], [2.949, 6.667, 21.034], [7.965, 5.248, 18.49], [4.706, 0.006, 20.552], [10.304, 7.839, 15.203], [2.949, 8.103, 22.56], [4.703, 5.258, 20.553], [4.698, 4.001, 22.135], [3.089, 3.864, 18.741], [2.873, 6.427, 18.743], [1.079, 10.448, 18.333], [8.199, 7.78, 20.748], [6.539, 1.457, 14.918], [6.271, 6.56, 18.835], [8.197, 5.254, 20.554], [3.177, 8.04, 16.214], [9.94, 7.662, 17.166], [2.965, 2.578, 17.134], [4.701, 7.782, 20.746], [9.946, 1.415, 21.037], [4.519, 9.202, 17.181], [0.447, 5.872, 16.845], [3.886, 8.754, 14.494], [4.727, 6.699, 16.601], [8.197, 0.005, 20.555], [6.899, 2.516, 16.772], [6.447, 5.291, 22.511], [10.031, 1.129, 18.896], [6.289, 4.084, 18.075], [4.102, 4.191, 16.477], [1.196, 0.006, 20.55], [9.918, 4.117, 15.985], [9.951, 8.103, 22.56], [4.948, 0.195, 18.426], [4.702, 9.251, 22.135], [1.196, 2.53, 20.743], [1.322, 5.105, 18.486], [1.557, 8.704, 17.251], [6.651, 1.305, 18.879], [9.907, 6.28, 18.969], [6.449, 6.665, 21.038], [4.699, 2.532, 20.745], [9.947, 6.666, 21.036], [6.448, 0.041, 22.513], [2.949, 0.044, 22.503], [8.094, 6.568, 16.974], [2.946, 2.853, 22.558], [3.539, 9.669, 10.904], [4.584, 5.243, 18.233], [1.064, 3.5, 17.281], [9.948, 2.853, 22.562], [9.983, 9.136, 18.606], [10.489, 5.233, 14.388], [4.876, 1.695, 17.082], [8.243, 1.039, 16.753], [8.296, 9.045, 16.722], [1.558, 0.886, 16.45], [5.362, 6.741, 13.457], [7.943, 10.372, 14.925], [3.746, 4.902, 14.419], [7.31, 2.841, 13.532], [6.851, 6.443, 11.616]]}, "structure_after_r2SCAN": {"cell_angstrom": [10.5, 10.5, 28.0], "elements": "Si Si Si O O O O O Si O O O O O O O O O Si O Si O O O Si O O O O O Si O Si O O Si Si O Si Si Si O O O Si O O O Si O O Si O Si Si O O O O O O O O Si O O O Si Si O Si Si Hf O O Hf Hf O Hf O O O O O O Hf O Hf O Hf Hf O O Hf Hf O O O O Hf O O Hf O O O O Hf Hf Hf O Hf O O O O O Hf O O O O O Hf O Hf Hf O Hf O O O Hf O Hf O O O O O Hf O O O O O O O O O Lu La Lu La", "tags": "1010001100100101101101001010101101011000111101100110110100011001010110001221222122211212222212121222111211211122111121211121212211112222212111211111111111", "positions_angstrom": [[5.29, 8.456, 13.718], [5.356, 6.507, 6.054], [5.536, 1.554, 9.385], [4.18, 5.397, 5.893], [1.628, 4.806, 5.822], [1.114, 8.47, 7.988], [4.844, 2.48, 10.528], [0.107, 4.091, 11.686], [8.049, 5.33, 6.266], [6.78, 2.412, 8.719], [1.043, 1.008, 13.455], [6.089, 2.103, 6.202], [2.906, 4.525, 8.118], [2.885, 3.796, 11.946], [0.042, 10.028, 6.19], [8.819, 1.421, 13.028], [5.581, 8.05, 9.958], [6.75, 5.894, 5.461], [3.121, 5.561, 9.322], [6.461, 8.826, 14.825], [1.043, 8.726, 6.396], [5.778, 9.179, 12.307], [2.514, 9.02, 5.837], [9.442, 9.755, 8.522], [0.251, 1.893, 9.671], [4.476, 9.098, 7.74], [2.216, 6.741, 14.845], [7.927, 3.803, 6.775], [9.804, 9.674, 12.835], [8.487, 1.21, 6.971], [9.189, 3.961, 10.876], [1.544, 2.841, 9.911], [0.017, 8.71, 9.146], [7.962, 4.147, 11.856], [3.513, 2.834, 6.181], [1.56, 4.03, 11.002], [10.216, 0.724, 12.536], [0.571, 7.324, 5.736], [4.574, 1.642, 6.554], [4.758, 7.742, 8.574], [4.43, 3.795, 11.315], [0.127, 0.937, 10.974], [6.021, 0.198, 10.118], [5.373, 4.057, 12.589], [0.358, 5.767, 6.175], [9.368, 2.752, 9.816], [0.469, 8.884, 10.668], [5.62, 6.753, 7.637], [9.351, 6.058, 8.701], [1.822, 5.457, 10.277], [8.809, 5.179, 9.887], [4.083, 9.208, 6.16], [4.418, 5.087, 10.267], [0.651, 6.864, 14.272], [9.804, 0.37, 7.394], [9.564, 7.45, 9.357], [4.896, 7.964, 5.435], [0.142, 5.61, 7.796], [4.504, 1.344, 8.158], [8.789, 7.522, 11.918], [10.354, 2.615, 14.943], [0.369, 1.413, 8.098], [4.37, 0.25, 5.736], [1.266, 1.87, 14.822], [9.456, 5.36, 5.44], [0.824, 7.406, 12.737], [3.315, 7.041, 8.741], [10.205, 8.307, 12.008], [5.077, 9.508, 10.818], [8.207, 6.273, 7.587], [3.06, 4.377, 6.494], [7.349, 2.369, 7.183], [6.486, 8.137, 16.901], [9.984, 5.565, 22.263], [6.487, 8.372, 22.319], [8.378, 10.634, 18.19], [1.238, 9.523, 21.888], [9.986, 0.315, 22.264], [8.235, 4.273, 21.892], [8.85, 3.899, 17.496], [1.236, 8.053, 20.497], [1.234, 5.529, 20.305], [2.985, 5.566, 22.259], [2.553, 2.875, 14.823], [6.592, 9.537, 18.342], [2.986, 1.69, 20.789], [2.956, 1.196, 18.557], [8.238, 9.522, 21.892], [6.483, 3.123, 22.32], [6.485, 1.686, 20.794], [1.235, 4.273, 21.887], [8.233, 2.802, 20.506], [7.782, 3.893, 15.158], [2.987, 6.94, 20.789], [8.0, 5.456, 18.257], [4.744, 0.279, 20.306], [10.334, 8.034, 15.034], [2.987, 8.376, 22.314], [4.741, 5.53, 20.307], [4.736, 4.273, 21.889], [3.114, 4.104, 18.526], [2.897, 6.682, 18.43], [1.102, 10.669, 18.131], [8.236, 8.052, 20.503], [6.517, 1.52, 14.785], [6.31, 6.789, 18.619], [8.235, 5.526, 20.309], [3.176, 8.171, 16.116], [9.955, 7.889, 16.985], [2.987, 2.782, 16.937], [4.738, 8.054, 20.501], [9.984, 1.687, 20.792], [4.495, 9.37, 17.039], [0.415, 6.059, 16.626], [3.876, 8.851, 14.375], [4.788, 6.87, 16.402], [8.235, 0.277, 20.309], [6.902, 2.664, 16.614], [6.485, 5.563, 22.266], [10.067, 1.373, 18.659], [6.329, 4.298, 17.87], [4.169, 4.359, 16.282], [1.234, 0.279, 20.305], [9.924, 4.297, 15.788], [9.989, 8.375, 22.315], [4.966, 0.399, 18.202], [4.74, 9.523, 21.89], [1.234, 2.802, 20.498], [1.351, 5.337, 18.245], [1.547, 8.907, 17.08], [6.692, 1.55, 18.625], [9.941, 6.538, 18.738], [6.487, 6.937, 20.793], [4.736, 2.804, 20.5], [9.985, 6.938, 20.791], [6.486, 0.313, 22.268], [2.987, 0.316, 22.258], [8.11, 6.762, 16.746], [2.984, 3.126, 22.313], [3.563, 9.682, 10.71], [4.633, 5.443, 18.012], [1.105, 3.723, 17.05], [9.986, 3.125, 22.316], [10.001, 9.373, 18.428], [10.42, 5.429, 14.196], [4.889, 1.882, 16.868], [8.314, 1.243, 16.523], [8.331, 9.232, 16.545], [1.573, 1.092, 16.267], [5.377, 6.854, 13.343], [7.972, 10.488, 14.742], [3.79, 5.091, 14.246], [7.239, 2.91, 13.412], [6.928, 6.481, 11.587]]}, "run_times": ["melt and quench of 2 cells with the learned potential PET-MAD, 64 runs (154 atoms): 2,233 to 4,545 s each on 4 vCPUs (AMD EPYC, Intel Xeon).", "r²SCAN relaxation, 128 runs (154 atoms): 103 to 852 s each on 16 vCPUs (AMD EPYC, Intel Xeon).", "HSE06 single point, 4 runs (154 atoms): 422 to 694 s each on 16 vCPUs (AMD EPYC)."]}